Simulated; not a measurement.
{"material": "amorphous SiO₂/largely crystalline HfO₂ with an oxide layer of 75% Mo and 25% Ba", "family": "dipole layers between amorphous silica and largely crystalline hafnia", "design": {"dopant": "Mo", "codopant": "Ba", "share": 25}, "added_cations_1e14_per_cm2": {"Ba": 1.81, "Mo": 5.44}, "method": "Learned potentials made this structure. NEP89 quenched the two films, and PET-MAD relaxed them, and then, with every mass set to 25 u, melted the middle of the stack at 5000 K, held it at 3200 K for 4.5 ps, cooled it to 1400 K in 9 ps and then to 100 K, and relaxed it. r²SCAN at 500 eV (PAW, Γ point, dipole correction) then relaxed it for up to 12 steps, towards 0.12 eV/Å. Atoms tagged 0 stayed where the potentials put them, and those tagged 2 moved as one body. The undoped stacks' and crystalline oxides' values were calculated beforehand in the DFT code, with the same PAW files. A threshold shift is the vacuum step of a blank, which is the same stack with a layer of HfO₂, less this stack's.", "check_against_measurements": "This method missed its check: for six elements, differences between mean shifts were 0.32 V off, where 0.25 was allowed and predicting no change gives 0.44. That supports a large change's direction, and not its size. The other quantities are unchecked. No measured shift was compared for Ba. No measured shift was compared for Mo.", "limits": "There is no silicon channel, gate metal or fixed charge, and the layer was put at the interface by hand. The potentials have no explicit long-range electrostatics. PET-MAD's energies favour large dipoles more than r²SCAN's do, so it probably exaggerates differences between layers. The slab's free faces can set its gap. The melt's height is fixed by an assumed volume for each oxide, which the added thickness mostly repeats.", "note": "This is one small glass. Its step scatters from glass to glass by 0.6 to 1.2 V, depending on the layer, so only the mean of many is a prediction. A state's shares are as the DFT code divides it among the atoms, and another division would give other shares.", "zero_of_the_shifts": "The blank only adds HfO₂ to HfO₂, which should shift nothing, yet its vacuum step lies 0.26 ± 0.05 V from that of the stack with no layer, for an unknown cause. So the zero of these shifts is unsure by about that much, and those from the blank were mostly more negative than the measured ones.", "threshold_shift_of_all_cells_V": {"mean": -0.727, "standard_error": 0.089, "cells": 125, "mean_from_the_stack_with_no_layer": -0.458}, "r2SCAN": {"vacuum_step_hafnia_less_silica_eV": -1.42, "slab_gap_eV": 2.751, "highest_filled_state_shares": {"Si": 0.0, "O": 0.95, "Hf": 0.05, "Mo": 0.0, "Ba": 0.0}, "lowest_empty_state_shares": {"Si": 0.02, "O": 0.39, "Hf": 0.0, "Mo": 0.58, "Ba": 0.0}, "threshold_shift_V": -0.274, "largest_force_left_eV_per_angstrom": 0.11, "dopants": {"Ba": {"effective_coordination_number": 5.15, "oxygen_bond_angstrom": 2.764, "share_of_its_oxygens_on_Si": 0.25, "share_of_its_oxygens_on_Hf": 0.42}, "Mo": {"effective_coordination_number": 3.77, "oxygen_bond_angstrom": 1.777, "share_of_its_oxygens_on_Si": 0.22, "share_of_its_oxygens_on_Hf": 0.39}}, "Si_O_Si_bridges": 45, "oxygens_on_one_Si": 7, "O_O_bonds": 0}, "structure_from_the_learned_potentials": {"cell_angstrom": [10.5, 10.5, 31.0], "elements": "Si O O O O O Si O O O O O Si Si O Si O O O Si O O O Si O Si Si Si O O Si Si O Si Si Si O O O Si Si O Si O O Si O O O O O Si O Si O O O O Si O Si O Si O O O O O O O O O O O O O O O Hf Hf O O O O O Hf Hf Hf Hf O O O O O O O Hf O Hf Hf O Hf O Hf Hf O O O O O Hf O O O O O O Hf O O O Hf O O Hf Hf O Hf O O Hf O Hf Hf O Hf O O O O O O Hf Hf O O Mo Ba Mo O O O O Mo Mo O Mo O O O O O O Ba O O O Mo O O O O", "tags": "1101111100111111100001001000011101100010000010000010101010100010111001111112221212212121112122112122222122211121121221121211111222122122111222111111111111111111111111111111", "positions_angstrom": [[9.716, 2.929, 11.817], [1.785, 2.346, 15.048], [5.498, 1.942, 8.055], [6.033, 7.467, 12.054], [8.508, 2.87, 12.95], [2.18, 5.727, 10.957], [2.483, 6.765, 9.722], [5.035, 9.824, 14.1], [8.62, 5.064, 6.955], [3.021, 6.167, 8.261], [2.756, 3.262, 11.578], [9.62, 4.433, 11.234], [5.051, 7.794, 10.705], [8.556, 3.787, 14.327], [3.473, 7.914, 10.271], [8.717, 6.857, 13.72], [7.056, 4.968, 11.686], [2.45, 4.68, 6.052], [6.457, 4.384, 8.284], [3.416, 8.642, 6.516], [3.221, 0.674, 7.695], [8.281, 5.905, 9.508], [1.993, 8.897, 7.312], [6.089, 3.212, 7.232], [9.957, 7.567, 14.416], [8.752, 9.887, 7.577], [2.376, 6.126, 6.746], [6.188, 8.374, 8.067], [5.011, 3.895, 6.229], [3.793, 1.391, 10.111], [2.754, 4.779, 12.152], [4.068, 2.348, 11.385], [9.232, 0.253, 6.277], [8.434, 5.57, 11.082], [0.987, 3.369, 14.058], [0.744, 7.982, 7.838], [3.233, 3.182, 8.047], [9.786, 8.64, 7.749], [1.06, 7.52, 9.377], [7.53, 5.58, 8.071], [8.826, 3.444, 6.856], [0.48, 1.343, 7.895], [0.002, 1.269, 6.335], [3.533, 9.895, 5.486], [5.16, 6.114, 10.264], [3.462, 3.5, 6.448], [7.404, 2.807, 6.385], [4.726, 8.61, 7.449], [8.807, 0.345, 8.896], [3.287, 2.171, 5.541], [4.3, 5.171, 12.504], [3.953, 1.818, 8.596], [2.402, 9.95, 13.056], [2.821, 0.724, 6.088], [1.82, 4.659, 13.501], [9.991, 2.781, 5.928], [5.261, 3.362, 10.96], [9.069, 2.975, 8.398], [5.474, 4.95, 11.344], [6.768, 6.92, 7.649], [9.789, 1.638, 8.955], [0.836, 6.633, 6.908], [3.922, 10.272, 12.859], [7.237, 9.408, 7.403], [4.291, 1.354, 12.63], [9.925, 1.87, 10.581], [0.493, 2.51, 12.754], [3.229, 7.18, 5.835], [1.272, 0.677, 5.574], [7.404, 7.823, 14.154], [8.271, 5.37, 14.156], [6.064, 8.529, 9.655], [3.792, 5.351, 21.856], [8.978, 1.922, 21.851], [1.01, 1.996, 21.439], [10.088, 5.388, 25.465], [2.031, 5.394, 25.504], [7.599, 3.646, 23.696], [2.543, 1.781, 20.105], [0.883, 0.139, 25.085], [1.19, 4.724, 16.925], [10.125, 3.638, 23.508], [2.032, 8.888, 25.505], [5.087, 7.581, 16.544], [4.832, 5.4, 25.446], [10.396, 0.136, 21.379], [3.463, 8.893, 23.97], [10.298, 3.688, 21.415], [2.538, 5.44, 20.171], [3.735, 8.987, 21.866], [4.834, 1.9, 25.448], [0.952, 8.83, 21.617], [10.125, 7.14, 23.508], [4.874, 7.145, 23.488], [3.622, 5.802, 18.181], [8.962, 8.881, 21.758], [8.716, 5.396, 23.992], [3.745, 1.87, 21.823], [8.715, 1.896, 23.992], [0.883, 7.141, 25.087], [7.601, 7.148, 23.697], [6.124, 0.148, 25.08], [4.833, 8.897, 25.444], [2.418, 8.946, 20.2], [0.884, 3.64, 25.087], [2.345, 0.14, 23.687], [4.873, 3.643, 23.492], [10.233, 2.288, 17.311], [3.587, 7.19, 20.219], [8.978, 5.333, 21.754], [6.125, 3.647, 25.08], [7.491, 9.991, 12.492], [6.499, 3.464, 19.84], [7.273, 5.398, 25.509], [1.053, 3.891, 19.508], [2.347, 3.643, 23.69], [10.088, 8.896, 25.464], [7.714, 8.989, 20.046], [3.57, 3.622, 19.996], [2.034, 1.889, 25.504], [6.247, 1.867, 21.708], [6.125, 7.148, 25.077], [6.337, 8.843, 21.595], [1.238, 0.1, 19.803], [5.164, 7.202, 21.427], [7.705, 5.169, 19.66], [6.262, 5.556, 21.102], [3.464, 1.893, 23.973], [7.275, 1.899, 25.514], [7.597, 0.149, 23.698], [5.106, 3.628, 21.343], [7.272, 8.899, 25.51], [3.463, 5.395, 23.972], [5.136, 0.132, 21.394], [2.344, 7.143, 23.685], [8.715, 8.899, 23.991], [9.03, 3.517, 19.776], [5.09, 4.826, 15.504], [4.801, 9.378, 11.761], [4.872, 0.146, 23.491], [10.092, 1.89, 25.461], [10.123, 0.136, 23.505], [10.24, 7.098, 21.292], [7.655, 1.823, 20.205], [6.499, 0.15, 19.839], [8.612, 9.354, 17.774], [4.427, 7.401, 18.085], [0.091, 7.524, 17.108], [6.337, 8.93, 13.149], [8.872, 6.828, 12.063], [1.089, 7.122, 19.677], [3.733, 0.139, 19.935], [0.526, 10.444, 16.705], [1.915, 1.129, 16.481], [6.129, 4.013, 16.552], [7.551, 3.273, 15.473], [0.055, 3.955, 17.935], [6.72, 5.19, 17.862], [9.024, 0.165, 19.93], [3.031, 8.573, 18.144], [10.118, 3.775, 14.828], [7.836, 1.559, 17.97], [2.389, 1.922, 17.978], [10.482, 9.756, 13.004], [9.32, 5.237, 17.929], [8.663, 7.115, 19.84], [5.9, 7.742, 19.288], [8.998, 0.51, 17.178], [8.618, 0.493, 15.52], [1.028, 5.368, 21.567], [5.235, 2.744, 17.221], [3.192, 0.145, 16.064]]}, "structure_after_r2SCAN": {"cell_angstrom": [10.5, 10.5, 31.0], "elements": "Si O O O O O Si O O O O O Si Si O Si O O O Si O O O Si O Si Si Si O O Si Si O Si Si Si O O O Si Si O Si O O Si O O O O O Si O Si O O O O Si O Si O Si O O O O O O O O O O O O O O O Hf Hf O O O O O Hf Hf Hf Hf O O O O O O O Hf O Hf Hf O Hf O Hf Hf O O O O O Hf O O O O O O Hf O O O Hf O O Hf Hf O Hf O O Hf O Hf Hf O Hf O O O O O O Hf Hf O O Mo Ba Mo O O O O Mo Mo O Mo O O O O O O Ba O O O Mo O O O O", "tags": "1101111100111111100001001000011101100010000010000010101010100010111001111112221212212121112122112122222122211121121221121211111222122122111222111111111111111111111111111111", "positions_angstrom": [[9.917, 2.974, 11.733], [2.242, 2.313, 14.731], [5.498, 1.942, 8.055], [6.25, 7.448, 11.996], [8.771, 2.93, 12.904], [2.302, 5.71, 10.918], [2.545, 6.79, 9.717], [5.515, 9.918, 14.007], [8.62, 5.064, 6.955], [3.021, 6.167, 8.261], [3.009, 3.287, 11.635], [9.792, 4.442, 11.088], [5.166, 7.818, 10.723], [8.932, 3.834, 14.268], [3.562, 7.897, 10.32], [9.13, 6.922, 13.557], [7.245, 4.999, 11.665], [2.45, 4.68, 6.052], [6.457, 4.384, 8.284], [3.416, 8.642, 6.516], [3.221, 0.674, 7.695], [8.355, 5.92, 9.448], [1.993, 8.897, 7.312], [6.089, 3.212, 7.232], [10.418, 7.653, 14.131], [8.752, 9.887, 7.577], [2.376, 6.126, 6.746], [6.188, 8.374, 8.067], [5.011, 3.895, 6.229], [3.869, 1.422, 10.124], [2.966, 4.831, 12.11], [4.302, 2.374, 11.359], [9.232, 0.253, 6.277], [8.606, 5.581, 11.0], [1.313, 3.365, 13.922], [0.744, 7.982, 7.838], [3.233, 3.182, 8.047], [9.786, 8.64, 7.749], [1.118, 7.549, 9.381], [7.53, 5.58, 8.071], [8.826, 3.444, 6.856], [0.48, 1.343, 7.895], [0.002, 1.269, 6.335], [3.533, 9.895, 5.486], [5.323, 6.156, 10.212], [3.462, 3.5, 6.448], [7.404, 2.807, 6.385], [4.726, 8.61, 7.449], [8.807, 0.345, 8.896], [3.287, 2.171, 5.541], [4.501, 5.253, 12.439], [3.953, 1.818, 8.596], [2.771, 10.064, 13.233], [2.821, 0.724, 6.088], [2.028, 4.749, 13.448], [9.991, 2.781, 5.928], [5.454, 3.41, 10.89], [9.069, 2.975, 8.398], [5.669, 4.995, 11.285], [6.768, 6.92, 7.649], [9.789, 1.638, 8.955], [0.836, 6.633, 6.908], [4.281, 10.322, 12.903], [7.237, 9.408, 7.403], [4.655, 1.383, 12.565], [10.03, 1.847, 10.556], [0.743, 2.584, 12.6], [3.229, 7.18, 5.835], [1.272, 0.677, 5.574], [7.83, 7.856, 14.041], [8.784, 5.427, 14.063], [6.111, 8.585, 9.641], [4.578, 5.4, 21.39], [9.771, 1.948, 21.378], [1.793, 2.064, 20.962], [10.887, 5.435, 24.996], [2.83, 5.441, 25.036], [8.398, 3.693, 23.228], [3.34, 1.812, 19.668], [1.682, 0.185, 24.616], [1.855, 4.697, 16.471], [10.925, 3.684, 23.039], [2.832, 8.934, 25.036], [5.802, 7.671, 16.083], [5.632, 5.447, 24.977], [11.171, 0.188, 20.901], [4.263, 8.94, 23.501], [11.084, 3.746, 20.948], [3.312, 5.489, 19.706], [4.531, 9.03, 21.398], [5.634, 1.946, 24.979], [1.739, 8.869, 21.162], [10.924, 7.187, 23.04], [5.673, 7.192, 23.019], [4.358, 5.844, 17.72], [9.756, 8.967, 21.268], [9.515, 5.442, 23.524], [4.543, 1.914, 21.366], [9.515, 1.943, 23.523], [1.683, 7.187, 24.618], [8.4, 7.194, 23.228], [6.923, 0.195, 24.611], [5.632, 8.944, 24.975], [3.206, 8.986, 19.75], [1.684, 3.686, 24.618], [3.144, 0.187, 23.218], [5.672, 3.69, 23.023], [10.947, 2.205, 17.053], [4.362, 7.228, 19.757], [9.75, 5.371, 21.277], [6.925, 3.694, 24.611], [7.8, 9.904, 12.251], [7.285, 3.517, 19.386], [8.072, 5.444, 25.04], [1.764, 4.03, 19.044], [3.147, 3.69, 23.221], [10.888, 8.943, 24.995], [8.495, 9.034, 19.561], [4.325, 3.671, 19.555], [2.834, 1.936, 25.035], [7.031, 1.921, 21.247], [6.925, 7.194, 24.608], [7.133, 8.885, 21.143], [2.037, 0.14, 19.373], [5.946, 7.264, 20.965], [8.477, 5.231, 19.215], [7.038, 5.615, 20.652], [4.264, 1.939, 23.504], [8.075, 1.946, 25.046], [8.397, 0.196, 23.229], [5.882, 3.686, 20.882], [8.072, 8.946, 25.041], [4.263, 5.442, 23.503], [5.932, 0.172, 20.935], [3.144, 7.19, 23.216], [9.515, 8.945, 23.522], [9.803, 3.546, 19.306], [5.544, 4.949, 15.207], [4.984, 9.333, 11.779], [5.671, 0.193, 23.022], [10.892, 1.936, 24.992], [10.923, 0.183, 23.036], [11.028, 7.154, 20.828], [8.428, 1.872, 19.753], [7.295, 0.194, 19.402], [9.25, 9.334, 17.361], [5.189, 7.449, 17.636], [0.939, 7.516, 16.652], [6.691, 8.896, 13.041], [9.126, 6.846, 11.905], [1.857, 7.174, 19.216], [4.53, 0.184, 19.468], [1.222, 10.367, 16.429], [2.535, 1.134, 16.172], [6.507, 4.19, 16.362], [7.926, 3.349, 15.408], [0.722, 3.958, 17.513], [7.268, 5.411, 17.56], [9.841, 0.231, 19.388], [3.794, 8.612, 17.7], [10.479, 3.679, 14.795], [8.497, 1.549, 17.523], [3.02, 2.036, 17.596], [10.833, 9.955, 12.891], [9.993, 5.257, 17.48], [9.438, 7.161, 19.391], [6.63, 7.867, 18.83], [9.698, 0.495, 16.826], [9.432, 0.507, 15.13], [1.809, 5.43, 21.123], [5.603, 2.94, 17.051], [3.901, 0.257, 15.814]]}, "run_times": ["melt and quench of 2 cells with the learned potential PET-MAD, 64 runs (172 atoms): 2,215 to 5,011 s each on 4 vCPUs (AMD EPYC, Intel Xeon).", "r²SCAN relaxation, 128 runs (172 atoms): 112 to 2,247 s each on 16 vCPUs (AMD EPYC, Intel Xeon).", "HSE06 single point, 4 runs (172 atoms): 556 to 752 s each on 16 vCPUs (AMD EPYC, Intel Xeon)."]}